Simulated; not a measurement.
{"reaction": "[NbO(C₂H₃O₂)(OH)₂(H₂O)₂] + C₂H₄O₂ ⇌ [NbO(C₂H₃O₂)(C₂H₄O₂)(OH)₂(H₂O)] + H₂O", "what": "Exchange of hydroxide, oxide or water for C₂H₄O₂, to give Nb(V) with 2 × acetate, at a net charge of 0", "ligand": {"name": "acetate", "as_a_neutral_molecule": "C₂H₄O₂", "SMILES_without_its_movable_protons,_and_with_its_donors_numbered": "[O-:1]C(C)=[O:2]"}, "about": "An equilibrium in water at 25 °C and infinite dilution, of the sort that decides what wet etches, cleans and polishes dissolve and keep in solution. A complex here has one central atom, and is given in its lowest form found, with whatever number of bound waters that has. Ions and ligands are crossed to fill series, so many of these species would really precipitate, polymerise or react further, or form too slowly to be seen, and none of that is considered.", "series": ["Exchange of hydroxide, oxide or water for C₂H₄O₂, to give M(V) with 2 × acetate, at a net charge of 0", "Exchange of hydroxide, oxide or water for L, with a charge of 0, to give Nb(V) with 2 × L, at a net charge of 0", "Exchange of hydroxide, oxide or water for C₂H₄O₂, to give Nb(V) with n × acetate, at a net charge of 0", "Exchange of hydroxide, oxide or water for C₂H₄O₂, to give Nb(V) with 2 × acetate, at a net charge of q"], "method": {"solvent": "There are two models of the water, both inside a continuum. The fuller one gives each solute 12 explicit outer waters, beyond any that are bound to its centre. The other has no outer waters. The continuum has no hydrogen bonds, and hydrates small or highly charged ions too weakly, so without outer waters a reaction that neutralises charge is often too favourable by many powers of ten.", "structures": "The learned potential OrbMol-v2, with a cheap continuum and corrections from DFT, searched the number of bound waters, the donors, the protons' places, the shape and the conformation. The lowest forms were then relaxed in B3LYP-D4 by PySCF, in C-PCM water with SMD's radii, with def2-SVP on H to F, def2-TZVP on heavier atoms (less the main groups' f functions), and diffuse functions on N, chalcogens and halogens. They were ranked by their free energy in ωB97M-V, the main method, less 8 kJ/mol for each bound water, which is our estimate of its gain from outer waters. The lowest was given outer waters, as were any close second and any likely form with one or two more bound waters, which may last only among outer ones. The lowest of those was then taken, by that method and the potential's vibrations, or by DFT's own where those were in doubt. It's used in every method. The model with no outer waters uses the form from which that cluster was begun, which needn't be its own lowest. Except under its clusters, a species is described below as it is with no outer waters.", "outer_waters": "The learned potential searched about 250 arrangements of the outer waters on that form, and B3LYP-D4 relaxed the whole of the likeliest cluster in which the solute keeps its protons and ligands. Its vibrations are from one-sided differences of DFT's forces, less the potential's estimate of their anharmonic error. A solute X has the chemical potential of X(H₂O)₁₂, less that of (H₂O)₁₂ at a twelfth of the liquid's concentration. One minimum so stands for the liquid's many arrangements. Bound waters may come off as it relaxes, which leaves more than 12 outer ones, and those further ones are subtracted at water's own chemical potential. The solute's conformation isn't searched again among the waters, so it may keep an inner hydrogen bond that they would really open. A free ligand, or an ion with only water's ligands, usually has the mean of two or three independent searches. Any CCSD(T) value with outer waters is ωB97M-V's, plus what CCSD(T) changes in the reaction without them, in which each proton is for this counted as H₃O⁺ less H₂O. There is none if a species has another form among the waters.", "free_energies": "All methods share the terms for nuclear motion: a rigid rotor with B3LYP-D4's unscaled harmonic vibrations, from differences of its forces, with Grimme's free-rotor entropy for modes under about 100 cm⁻¹. Small imaginary wavenumbers, which waters' nearly free turns often give, count as real. The terms include the spin's multiplicity and the symmetry number, which for a complex and its clusters is that of its donors on the nearest ideal polyhedron, halved if it's chiral and its ligand isn't. A linear complex has the whole molecule's, if that is larger. Other forms, conformers and orbital degeneracy aren't counted. Solutes are at 1 mol/L, and water is the pure liquid.", "stand_ins": "So it searched again, with a closed-shell element standing in for the centre, for the outer waters of [NbO(C₂H₃O₂)(OH)₂(H₂O)₂], and for the outer waters of [NbO(C₂H₃O₂)(C₂H₄O₂)(OH)₂(H₂O)]. DFT relaxed both results with the real element, and the second was taken if it was clearly lower or a new form.", "energies": "Final energies are single points by PySCF, in the def2-TZVPD basis with density fitting, in SMD's continuum of water at 25 °C, with SMD18's radii for Br and I and at least 2 Å for each metal. Elements past Kr have def2's scalar-relativistic core potentials, and there is no other relativity, no spin–orbit coupling and no counterpoise correction. The second continuum is C-PCM, with 1.2 times the van der Waals radii (1.32 Å for H, and at least 2.4 Å for metals) and no surface tensions. The values in a vacuum are on the same structures. There most ions with two or more negative charges don't bind their last electrons, which only the basis holds in. CCSD(T) is a composite estimate of its basis limit in a vacuum, with ωB97M-V's solvation energy added: Hartree–Fock in quadruple zeta, MP2's correlation extrapolated from triple and quadruple zeta (both by PySCF), and Psi4's DLPNO-CCSD(T) less its local MP2 in triple zeta, with its normal cut-offs, but for a tight one on pairs and looser ones on triples. The bases are jun-cc-pV(n+d)Z for H, B to F and Al to Cl, cc-pwCVnZ for the d block, and aug-cc-pwCVnZ less its highest diffuse shell for the heavier p block, with core potentials from Cu on. The d block's outer cores and the heavier p block's d shells are correlated, and other cores are frozen. On 14 small reactions of ours, the local approximation was 0.014 eV (0.6% of their mean size) from canonical CCSD(T) on average, and at most 0.04 eV (3%), and bound every complex a little too weakly. The local approximation can err more for a metal's oxo ions than for other species. On seven such reactions it was within 0.04 eV of canonical CCSD(T) for four, and off by 1.0, 2.2 and 2.3 powers of ten for the rest, the last being for HMnO₄'s pKa with no outer waters, which it puts at −2.0 against the canonical −4.3 (about 50% off).", "water": "With outer waters, a water molecule's chemical potential is the step from (H₂O)₁₂ to (H₂O)₁₃, by the means of about 16 searches of each. Without them, it's that of one molecule in the continuum, at 55.34 mol/L.", "properties": "Charges, spins and Wiberg's bond orders are of ωB97M-V's orbitals in SMD, in intrinsic atomic orbitals that are built on the free atoms' Hartree–Fock orbitals. The frontier levels are that calculation's too, where the lowest empty one is often a diffuse state, and the dipole is about the centre of mass.", "tests": "Of 464 species that were searched again with twice the starts, 13 came out over 14 kJ/mol lower with outer waters, which is 2.5 powers of ten in a constant, and 13 as much higher. The largest fall was 25 kJ/mol. Of 925 searches of outer waters on ions that had several, 1 ended over 25 kJ/mol above their middle one, or the lower of two. Such a stray is left out, but wouldn't be noticed in a complex with a ligand, which nearly always has only one. In 189 reactions with no outer waters, ωB97M-V/def2-QZVPPD was 2.9 kJ/mol from the main method on average (4.2% of their free energies' mean size). In 189 reactions with no outer waters, ωB97M-V by Psi4 was 0.9 kJ/mol from the main method on average (1.3% of their free energies' mean size).", "runs": "The runs below include those on rival forms, whose warnings needn't apply to the forms that are used."}, "results": [{"model": "with 12 outer waters", "equation": "[NbO(C₂H₃O₂)(OH)₂(H₂O)₂] + C₂H₄O₂ ⇌ [NbO(C₂H₃O₂)(C₂H₄O₂)(OH)₂(H₂O)] + H₂O", "known_error": "We found too few measured constants of this sort to check it. As a rough guide, this is the check of our binding constants. Against 553 binding constants that were measured, or follow from measured constants, ωB97M-V's values with 12 outer waters were 2.5 powers of ten off on average (50% of their mean size), with a mean error of +1.8.", "scatter": "Independent searches of one solute's outer waters scatter by about 6 kJ/mol, which here is a standard deviation of about 1.5 in the value.", "log₁₀ K of exchange": {"ωB97M-V": -0.6, "PBE0-D3(BJ)": -2.0, "r²SCAN-D4": -2.1, "CCSD(T)": -1.2}, "agreement": "The 4 methods agree in sign, and span 1.5. They share the structures and the model of the water, whose errors aren't in that spread."}, {"model": "with no outer waters", "equation": "[NbO(C₂H₃O₂)(OH)₂(H₂O)₂] + C₂H₄O₂ ⇌ [NbO(C₂H₃O₂)(C₂H₄O₂)(OH)₂(H₂O)] + H₂O", "known_error": "We found too few measured constants of this sort to check it. As a rough guide, this is the check of our binding constants. Against 553 binding constants that were measured, or follow from measured constants, ωB97M-V's values with no outer waters were 9.3 powers of ten off on average (185% of their mean size), with a mean error of +9.3.", "log₁₀ K of exchange": {"ωB97M-V": -1.3, "PBE0-D3(BJ)": -1.5, "r²SCAN-D4": -1.5, "LC-ωPBE-D3(BJ)": -1.5, "CCSD(T)": -1.9}, "agreement": "The 5 methods agree in sign, and span 0.6, or 46% of ωB97M-V's value. They share the structures and the model of the water, whose errors aren't in that spread.", "in_another_continuum": {"ωB97M-V in C-PCM": -0.8}}], "free_energy's_parts_kJ_per_mol": {"ωB97M-V energy in a vacuum": -66.8, "ωB97M-V SMD solvation": 57.9, "B3LYP-D4 nuclear motion, with spin and symmetry": 16.1, "total with no outer waters": 7.2, "ωB97M-V change to the model with outer waters": -3.8, "total with 12 outer waters": 3.4}, "species": [{"species": "[NbO(C₂H₃O₂)(OH)₂(H₂O)₂]", "spin": "singlet", "coordination_number": 6, "shape": "distorted octahedral", "opposite_each_other": ["H₂O and O", "H₂O and OH", "OH and carboxyl O of C₂H₃O₂"], "bonds_to_the_centre": [{"donor": "carboxyl O of C₂H₃O₂", "B3LYP-D4_lengths_Å": [2.079], "ωB97M-V_bond_orders": [0.5]}, {"donor": "O", "B3LYP-D4_lengths_Å": [1.733], "ωB97M-V_bond_orders": [1.84]}, {"donor": "OH", "B3LYP-D4_lengths_Å": [1.94, 1.943], "ωB97M-V_bond_orders": [0.87, 0.85]}, {"donor": "H₂O", "B3LYP-D4_lengths_Å": [2.228, 2.451], "ωB97M-V_bond_orders": [0.32, 0.17]}], "ωB97M-V_charges_e": {"Nb": 1.81, "C₂H₃O₂": -0.53, "H₂O, on average": 0.11, "O": -0.68, "OH, on average": -0.41}, "most_positive_proton": {"on": "O", "ωB97M-V_charge_e": 0.433, "B3LYP-D4_bond_length_Å": 0.971}, "ωB97M-V_levels_eV": {"highest filled": -10.704, "lowest empty": 0.656}, "ωB97M-V_dipole_D": 13.29, "ωB97M-V_SMD_solvation_energy_kJ_per_mol": -165.8, "CCSD_T1_diagnostic": 0.02, "B3LYP-D4_zero_point_energy_kJ_per_mol": 339.2, "symmetry_number": 0.5, "searched": {"relaxations by the learned potential": 528, "constitutions ranked by DFT": 72, "forms that DFT began to relax": 14}, "other_forms": [{"form": "[NbO(C₂H₃O₂)(OH)₂(H₂O)]", "spin": "singlet", "shape": "octahedral", "donors": {"carboxyl O of C₂H₃O₂": 2, "OH": 2, "O": 1, "H₂O": 1}, "free_energy_above_it_with_no_outer_waters_kJ_per_mol": {"ωB97M-V": -8.2, "PBE0-D3(BJ)": -3.4, "r²SCAN-D4": -0.9, "LC-ωPBE-D3(BJ)": -7.3}}, {"form": "[NbO(C₂H₃O₂)(OH)₂]", "spin": "singlet", "shape": "square pyramidal", "donors": {"carboxyl O of C₂H₃O₂": 2, "O": 1, "OH": 2}, "free_energy_above_it_with_no_outer_waters_kJ_per_mol": {"ωB97M-V": 4.4, "PBE0-D3(BJ)": 1.9, "r²SCAN-D4": 11.1, "LC-ωPBE-D3(BJ)": 0.8}}], "forms_compared_with_outer_waters": {"about": "Each is from its own search, and as DFT left it. Their free energies are by ωB97M-V and B3LYP-D4's vibrations, since the learned potential's were in doubt here.", "forms": [{"form": "[NbO(C₂H₃O₂)(OH)₂(H₂O)₂]", "spin": "singlet", "shape": "octahedral", "donors": {"carboxyl O of C₂H₃O₂": 1, "H₂O": 2, "O": 1, "OH": 2}, "free_energy_kJ_per_mol": 0}, {"form": "[NbO(C₂H₃O₂)(OH)₂(H₂O)]", "spin": "singlet", "shape": "octahedral", "donors": {"carboxyl O of C₂H₃O₂": 2, "OH": 2, "O": 1, "H₂O": 1}, "free_energy_kJ_per_mol": 15}]}, "its_clusters_with_outer_waters": [{"hydrogen_bonds_given_to_the_outer_waters": 5, "hydrogen_bonds_taken_from_them": 6, "ωB97M-V_charge_on_them_e": 0.07, "B3LYP-D4_bonds_to_the_centre_Å": {"carboxyl O of C₂H₃O₂": [2.097], "O": [1.744], "OH": [1.92, 1.951], "H₂O": [2.208, 2.429]}, "ωB97M-V_chemical_potential_less_that_with_no_outer_waters_kJ_per_mol": -8.2}]}, {"species": "C₂H₄O₂", "spin": "singlet", "the_ligands'_movable_protons_are_on": {"carboxyl O": 1}, "most_positive_proton": {"on": "O", "ωB97M-V_charge_e": 0.427, "B3LYP-D4_bond_length_Å": 0.976}, "ωB97M-V_most_negative_donor's_charge_e": -0.61, "ωB97M-V_levels_eV": {"highest filled": -10.77, "lowest empty": 0.988}, "ωB97M-V_dipole_D": 2.73, "ωB97M-V_SMD_solvation_energy_kJ_per_mol": -27.4, "CCSD_T1_diagnostic": 0.0145, "B3LYP-D4_zero_point_energy_kJ_per_mol": 159.4, "symmetry_number": 1, "searched": {"relaxations by the learned potential": 132, "constitutions ranked by DFT": 1, "forms that DFT began to relax": 3}, "its_clusters_with_outer_waters": [{"hydrogen_bonds_given_to_the_outer_waters": 1, "hydrogen_bonds_taken_from_them": 2, "ωB97M-V_charge_on_them_e": 0.03, "ωB97M-V_chemical_potential_less_that_with_no_outer_waters_kJ_per_mol": 9.3}, {"hydrogen_bonds_given_to_the_outer_waters": 1, "hydrogen_bonds_taken_from_them": 3, "ωB97M-V_charge_on_them_e": -0.03, "ωB97M-V_chemical_potential_less_that_with_no_outer_waters_kJ_per_mol": 13.1}, {"hydrogen_bonds_given_to_the_outer_waters": 1, "hydrogen_bonds_taken_from_them": 2, "ωB97M-V_charge_on_them_e": 0.03, "ωB97M-V_chemical_potential_less_that_with_no_outer_waters_kJ_per_mol": 9.5}]}, {"species": "[NbO(C₂H₃O₂)(C₂H₄O₂)(OH)₂(H₂O)]", "spin": "singlet", "coordination_number": 6, "shape": "distorted octahedral", "opposite_each_other": ["H₂O and OH", "O and carboxyl O of C₂H₄O₂", "OH and carboxyl O of C₂H₃O₂"], "bonds_to_the_centre": [{"donor": "carboxyl O of C₂H₃O₂", "B3LYP-D4_lengths_Å": [2.109], "ωB97M-V_bond_orders": [0.46]}, {"donor": "carboxyl O of C₂H₄O₂", "B3LYP-D4_lengths_Å": [2.359], "ωB97M-V_bond_orders": [0.21]}, {"donor": "O", "B3LYP-D4_lengths_Å": [1.726], "ωB97M-V_bond_orders": [1.88]}, {"donor": "OH", "B3LYP-D4_lengths_Å": [1.934, 1.944], "ωB97M-V_bond_orders": [0.87, 0.84]}, {"donor": "H₂O", "B3LYP-D4_lengths_Å": [2.272], "ωB97M-V_bond_orders": [0.29]}], "ωB97M-V_charges_e": {"Nb": 1.81, "C₂H₄O₂": 0.07, "C₂H₃O₂": -0.52, "O": -0.66, "H₂O": 0.12, "OH, on average": -0.41}, "the_ligands'_movable_protons_are_on": {"carboxyl O": 1}, "most_positive_proton": {"on": "O", "ωB97M-V_charge_e": 0.434, "B3LYP-D4_bond_length_Å": 0.971}, "ωB97M-V_levels_eV": {"highest filled": -10.804, "lowest empty": 0.679}, "ωB97M-V_dipole_D": 5.82, "ωB97M-V_SMD_solvation_energy_kJ_per_mol": -104.5, "CCSD_T1_diagnostic": 0.0195, "B3LYP-D4_zero_point_energy_kJ_per_mol": 437.9, "symmetry_number": 0.5, "searched": {"relaxations by the learned potential": 220, "constitutions ranked by DFT": 32, "forms that DFT began to relax": 9}, "other_forms": [{"form": "[Nb(C₂H₃O₂)₂(OH)₃]", "spin": "singlet", "shape": "pentagonal bipyramidal", "donors": {"carboxyl O of C₂H₃O₂": 4, "OH": 3}, "free_energy_above_it_with_no_outer_waters_kJ_per_mol": {"ωB97M-V": 2.5, "PBE0-D3(BJ)": 5.1, "r²SCAN-D4": -6.1, "LC-ωPBE-D3(BJ)": 2.1}}, {"form": "[NbO(C₂H₃O₂)(C₂H₄O₂)(OH)₂]", "spin": "singlet", "shape": "octahedral", "donors": {"carboxyl O of C₂H₃O₂": 2, "carboxyl O of C₂H₄O₂": 1, "O": 1, "OH": 2}, "the_ligands'_movable_protons_are_on": {"carboxyl O": 1}, "free_energy_above_it_with_no_outer_waters_kJ_per_mol": {"ωB97M-V": 2.9, "PBE0-D3(BJ)": 6.6, "r²SCAN-D4": 8.8, "LC-ωPBE-D3(BJ)": 1.9}}], "B3LYP-D4_harmonic_wavenumbers_cm⁻¹": "15 33 46 58 77 82 109 127 131 141 155 173 182 197 206 209 234 247 277 295 321 329 399 475 516 546 582 596 602 615 630 637 641 656 803 924 940 943 972 1020 1028 1047 1049 1293 1340 1351 1398 1403 1415 1419 1444 1448 1548 1602 1685 3045 3050 3129 3133 3151 3173 3185 3368 3787 3793 3797", "B3LYP-D4_atoms_Å": "Nb 0.000 0.000 0.000; O 3.209 -2.155 1.213; C 1.969 -2.412 1.562; C 1.773 -3.744 2.213; O 1.040 -1.626 1.357; H 1.895 -4.523 1.443; H 0.769 -3.814 2.647; H 2.544 -3.910 2.978; O 1.628 1.172 0.650; C 2.913 1.186 0.676; C 3.559 2.348 1.375; O 3.604 0.269 0.165; H 3.071 3.288 1.080; H 4.635 2.387 1.166; H 3.405 2.221 2.459; O -0.641 1.200 -1.061; O 1.645 -0.640 -1.431; O -0.857 -1.606 -0.682; O -0.988 0.299 1.636; H 3.306 -1.253 0.790; H 1.646 -1.585 -1.653; H 2.533 -0.434 -1.045; H -1.348 -1.568 -1.517; H -1.585 1.058 1.726", "its_clusters_with_outer_waters": [{"hydrogen_bonds_given_to_the_outer_waters": 3, "hydrogen_bonds_taken_from_them": 4, "ωB97M-V_charge_on_them_e": 0.05, "B3LYP-D4_bonds_to_the_centre_Å": {"carboxyl O of C₂H₃O₂": [2.119], "carboxyl O of C₂H₄O₂": [2.355], "O": [1.738], "OH": [1.919, 1.947], "H₂O": [2.209]}, "ωB97M-V_chemical_potential_less_that_with_no_outer_waters_kJ_per_mol": -10.4}], "the_first_cluster's_B3LYP-D4_atoms_Å": "Nb 0.000 0.000 0.000; O 2.722 -2.296 1.801; C 1.432 -2.489 1.951; C 1.070 -3.727 2.706; O 0.578 -1.725 1.494; H 0.897 -4.528 1.968; H 0.137 -3.567 3.259; H 1.881 -4.038 3.376; O 1.601 1.005 0.958; C 2.876 0.965 1.093; C 3.527 2.181 1.688; O 3.555 -0.028 0.731; H 3.494 2.990 0.940; H 4.570 1.980 1.960; H 2.957 2.520 2.564; O -0.283 1.329 -1.083; O 1.697 -0.905 -1.087; O -1.028 -1.388 -0.836; O -1.146 0.421 1.517; H 2.944 -1.453 1.301; H 1.678 -1.917 -1.171; H 2.550 -0.682 -0.650; H -1.326 -1.412 -1.788; H -1.552 1.333 1.579; O -2.006 2.943 1.768; H -1.293 3.221 2.397; H -2.834 3.037 2.264; O -2.602 -1.606 2.689; H -3.526 -1.319 2.654; H -2.092 -0.885 2.246; O 1.685 -3.509 -1.259; H 0.871 -3.817 -0.804; H 1.547 -3.779 -2.199; O -1.553 -4.438 -2.965; H -2.216 -5.114 -3.167; H -1.438 -4.436 -1.978; O 2.855 -0.231 4.328; H 1.938 0.044 4.100; H 3.119 -0.826 3.611; O 1.048 -4.243 -3.846; H 0.100 -4.419 -3.636; H 1.412 -5.100 -4.116; O -2.375 -4.251 1.961; H -2.433 -3.298 2.219; H -1.892 -4.674 2.687; O 0.125 3.400 3.428; H -0.039 3.895 4.245; H 0.226 2.459 3.710; O -0.925 -4.033 -0.370; H -0.994 -3.049 -0.459; H -1.411 -4.231 0.466; O 0.254 0.670 3.890; H -0.320 0.360 4.606; H -0.231 0.458 3.057; O 0.767 3.897 -0.613; H 0.384 3.012 -0.796; H 0.169 4.515 -1.058; O -1.783 -1.724 -3.373; H -2.693 -1.445 -3.555; H -1.815 -2.711 -3.333"}], "run_times": ["a search by a learned potential (OrbMol-v2, with a cheap continuum), with single points by B3LYP-D4 in C-PCM water in PySCF, 3 runs (3 to 22 atoms): 18 to 398 s each on 8 vCPUs (AMD EPYC).", "relaxation of the likeliest forms by B3LYP-D4 in C-PCM water, in PySCF, 4 runs (19 to 24 atoms): 211 to 594 s each on 8 vCPUs (AMD EPYC, Intel Xeon).", "a search by a learned potential (OrbMol-v2, with a cheap continuum), with single points and forces by B3LYP-D4 in C-PCM water in PySCF, 2 runs (22 atoms): 632 to 843 s each on 8 vCPUs (AMD EPYC).", "relaxation of the likeliest forms by B3LYP-D4 in C-PCM water, in PySCF, 2 runs (3 to 8 atoms): 17 to 38 s each on 4 vCPUs (AMD EPYC).", "vibrations by B3LYP-D4 in C-PCM water, in PySCF, 2 runs (3 to 8 atoms): 5 to 56 s each on 4 vCPUs (AMD EPYC).", "def2-TZVPD single points in PySCF, in four functionals in SMD water, and in ωB97M-V also in C-PCM and a vacuum, 14 runs (3 to 24 atoms): 11 to 1,058 s each on 4 vCPUs (AMD EPYC, Intel Xeon).", "vibrations by B3LYP-D4 in C-PCM water, in PySCF, 6 runs (13 to 24 atoms): 131 to 989 s each on 16 vCPUs (AMD EPYC, Intel Xeon).", "a search for forms with more bound waters by a learned potential (OrbMol-v2, with a cheap continuum), with single points by B3LYP-D4 in C-PCM water in PySCF, 2 runs (22 to 27 atoms): 76 to 111 s each on 8 vCPUs (AMD EPYC).", "a search of outer waters by a learned potential (OrbMol-v2, with a cheap continuum), 6 runs (44 to 60 atoms): 580 to 1,198 s each on 32 vCPUs (AMD EPYC, Intel Xeon).", "relaxation with outer waters by B3LYP-D4 in C-PCM water, in PySCF, 9 runs (44 to 60 atoms): 288 to 1,886 s each on 16 vCPUs (AMD EPYC, Intel Xeon).", "a search of outer waters by a learned potential (OrbMol-v2, with a cheap continuum), with a closed-shell stand-in for the centre, 3 runs (52 to 60 atoms): 782 to 1,661 s each on 32 vCPUs (AMD EPYC, Intel Xeon).", "def2-TZVPD single points in PySCF, in three functionals in SMD water (52 atoms): 1,138 s on 16 vCPUs (AMD EPYC).", "def2-TZVPD single points in PySCF, in three functionals in SMD water, 2 runs (55 to 60 atoms): 726 to 1,123 s each on 32 vCPUs (AMD EPYC).", "vibrations with outer waters by B3LYP-D4 in C-PCM water, in PySCF, 10 runs (44 to 60 atoms): 1,165 to 4,760 s each on 32 vCPUs (AMD EPYC, Intel Xeon).", "def2-TZVPD single points in PySCF, in three functionals in SMD water, 3 runs (44 atoms): 1,020 to 1,484 s each on 8 vCPUs (AMD EPYC, Intel Xeon).", "a search by a learned potential (OrbMol-v2, with a cheap continuum), with single points and forces by B3LYP-D4 in C-PCM water in PySCF (27 atoms): 704 s on 16 vCPUs (AMD EPYC)."]}